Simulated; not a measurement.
{"material": "LaScO₃/La₀.₅Y₀.₅Al₀.₅Lu₀.₅O₃ on La₀.₅Y₀.₅Al₀.₅Lu₀.₅O₃(001)", "family": "junctions of perovskite oxides", "design": {"substrate": "La0.5Y0.5Al0.5Lu0.5O3", "face": "001", "first": "LaScO3", "second": "La0.5Y0.5Al0.5Lu0.5O3"}, "junction": "LaScO₃/La₀.₅Y₀.₅Al₀.₅Lu₀.₅O₃ on La₀.₅Y₀.₅Al₀.₅Lu₀.₅O₃(001)", "structure": "perovskite", "substrate": "La₀.₅Y₀.₅Al₀.₅Lu₀.₅O₃", "face": "(001)", "method": {"program": "dft", "version": "0.2.0 for most permittivities and relaxations of superlattices for the spin–orbit shift of a valence edge with Lu 4f", "settings": "PAW at 520 eV. Each layer is relaxed in r²SCAN as a strained bulk crystal. Its band edges are those of a dielectric-dependent hybrid, which is PBE0 with its share of exact exchange set once to the inverse of the layer's electronic permittivity in r²SCAN. r²SCAN adds the shifts from a finer k-mesh and from spin–orbit coupling. The potentials at the atoms of an r²SCAN superlattice line up the two layers, whose middles are held while the interfaces relax, and the barriers are the mean of its two interfaces'. Its mesh is 2×2×2 wherever r²SCAN's shifts on that are within 0.02 eV of those on the hybrids' usual mesh."}, "check_against_measurements": {"summary": "The barrier for holes was compared with five measured junctions (Schafranek et al., 2011; Treske et al., 2015; Baniecki et al., 2017; Kim et al., 2019; Hoffmann et al., 2026), which are too few for a verdict. Two of the five are photoemission values that their authors think 0.3 and 0.4 eV too small, and two more junctions were left out since laboratories disagree. Its mean error was 0.58 eV in a value, more than the measured values' mean size of 0.34 eV, and 0.43 eV in a change between two junctions, which beats predicting no change (0.73 eV) only through one of the five. Two barriers calculated as 1.1 eV were measured as 0.16 and 0.30 eV, and one calculated as −0.54 eV as 0.15 eV. HSE06, which hadn't been chosen beforehand, did better on the same five, with 0.37 eV in a value and 0.16 eV in a change. The barrier for electrons did worse than predicting no change, with a mean error of 1.2 eV on six junctions, whose values were derived from valence offsets and gaps, or from tunnelling fits that their authors call underestimates (Kim et al., 2017 and 2019; Cho et al., 2021). Alloys and the gaps are unchecked.", "properties": {"barrier for holes": {"bar": "missed, with too few cases, an error in a change of 0.43 eV, against a bar of 0.35 and 0.73 for predicting no change, and an error in a value of 0.58 eV, against a bar of 0.17", "least_change_taken_as_resolved": "0.75 eV"}}, "failed": {"barrier for electrons": "an error in a change of 0.83 eV, against a bar of 0.13 and 0.27 for predicting no change"}}, "warnings": "An alloy is one small ordered cell, the interfaces are undoped, and the atoms don't vibrate. Whether a layer could be grown, or would relax its strain, separate or take another structure, is untested. Each bulk layer keeps a centre of inversion, so a ferroelectric is calculated unpolarised. The superlattice's free planes can polarise. In five junctions with a titanate, barring their moves in the plane changed the r²SCAN line-up by up to 0.05 eV. Relaxed in the DFT code's r²SCAN, eleven alloys' lattice constants lay from 0.1% below to 0.8% above the interpolated ones, so an alloy's strains can be out by that much. Two B cations in equal amounts are in rock-salt order, whose gap may be far from a random alloy's. The layers share an AO plane at one interface and a BO₂ plane at the other, and the barriers are the mean of the two. Those planes leave no charge even where the cations' valences differ, so any electron gas is left out.", "definitions": "The barrier for electrons is the second layer's conduction edge less the first's, and that for holes is the first's valence edge less the second's. Of the four methods, the last is the result. The substrate only sets the lattice in the plane. Strain is positive under tension, against a lattice that in an alloy is interpolated linearly between calculated ones.", "barriers_from_the_first_layer_into_the_second_eV": {"r²SCAN": {"electrons": 0.64, "holes": -0.228}, "HSE06": {"electrons": 0.594, "holes": -0.045}, "dielectric-dependent hybrid": {"electrons": 0.707, "holes": 0.082}, "that hybrid with spin–orbit coupling": {"electrons": 0.708, "holes": 0.072}}, "calculated_alignment": "between straddling and staggered, as one barrier is under 0.1 eV", "layers": [{"material": "LaScO₃", "is_an_ordered_model_of_an_alloy": false, "strains_along_the_cell_vectors_in_the_plane_percent": [-2.88, -2.88], "principal_strains_in_the_plane_percent": [-2.88, -2.88], "strain_along_the_growth_percent": 2.49, "mean_bonds_A": {"Sc–O": 2.08}, "mean_B_O_B_angles_degrees": {"in the plane": 147.7, "across the plane": 151.7}, "electronic_permittivity_r2scan": 4.66, "share_of_exact_exchange": 0.215, "orbitals_of_the_edges_r2scan": {"valence": {"O 2p": 0.958, "Sc 3p": 0.005, "La 5p": 0.011, "La 5d": 0.019, "La 4f": 0.006}, "conduction": {"O 2p": 0.029, "Sc 3d": 0.633, "La 5d": 0.12, "La 4f": 0.217}}, "gap_eV": {"r²SCAN": 4.498, "HSE06": 5.824, "dielectric-dependent hybrid": 6.212, "that hybrid with spin–orbit coupling": 6.212}, "structure_before_relaxing_A": {"symbols": ["O", "O", "O", "O", "O", "O", "O", "O", "O", "O", "O", "O", "Sc", "Sc", "Sc", "Sc", "La", "La", "La", "La"], "cell": [[5.568, 0.0, 0.0], [0.0, 5.568, 0.0], [0.0, 0.0, 8.250301]], "positions": [[1.2528, 1.5312, -0.206275], [4.0368, 1.2528, 0.206275], [1.5312, 4.3152, -0.206275], [4.3152, 4.0368, 0.206275], [0.278376, 0.0, 2.062575], [2.505624, 2.784, 2.062575], [1.2528, 1.5312, 4.331426], [4.0368, 1.2528, 3.918876], [1.5312, 4.3152, 4.331426], [4.3152, 4.0368, 3.918876], [-0.278376, 0.0, 6.187726], [3.062376, 2.784, 6.187726], [0.0, 0.0, 0.0], [2.784, 2.784, 0.0], [0.0, 0.0, 4.125151], [2.784, 2.784, 4.125151], [2.784, 0.0, 2.062575], [0.0, 2.784, 2.062575], [2.784, 0.0, 6.187726], [0.0, 2.784, 6.187726]]}, "structure_after_relaxing_A": {"symbols": ["O", "O", "O", "O", "O", "O", "O", "O", "O", "O", "O", "O", "Sc", "Sc", "Sc", "Sc", "La", "La", "La", "La"], "cell": [[5.568, 0.0, 0.0], [0.0, 5.568, 0.0], [0.0, 0.0, 8.309161]], "positions": [[1.124887, 1.661512, 7.884137], [3.908887, 1.122488, 0.425024], [1.659113, 4.445512, 7.884137], [4.443113, 3.906488, 0.425024], [0.506494, 0.130849, 2.07729], [2.277506, 2.914849, 2.07729], [1.124887, 1.661512, 4.579605], [3.908887, 1.122488, 3.729556], [1.659113, 4.445512, 4.579605], [4.443113, 3.906488, 3.729556], [5.061506, -0.130849, 6.231871], [3.290494, 2.653151, 6.231871], [0.0, -0.0, -0.0], [2.784, 2.784, -0.0], [-0.0, -0.0, 4.154581], [2.784, 2.784, 4.154581], [2.847141, -0.20857, 2.07729], [-0.063141, 2.57543, 2.07729], [2.720859, 0.20857, 6.231871], [0.063141, 2.99257, 6.231871]]}}, {"material": "La₀.₅Y₀.₅Al₀.₅Lu₀.₅O₃", "is_an_ordered_model_of_an_alloy": true, "strains_along_the_cell_vectors_in_the_plane_percent": [0.0, 0.0], "principal_strains_in_the_plane_percent": [0.0, 0.0], "strain_along_the_growth_percent": 0.8, "mean_bonds_A": {"Al–O": 1.936, "Lu–O": 2.183}, "warning": "The check against measurements took every spin–orbit shift from r²SCAN, so it doesn't test this layer's valence edge's, which is the hybrid's own.", "spin_orbit_shift_of_the_valence_edge": {"method": "the dielectric-dependent hybrid, in the DFT code's", "k_mesh": [2, 2, 2], "eV": 0.016}, "mean_B_O_B_angles_degrees": {"in the plane": 147.6, "across the plane": 145.7}, "electronic_permittivity_r2scan": 4.22, "share_of_exact_exchange": 0.237, "orbitals_of_the_edges_r2scan": {"valence": {"O 2p": 0.795, "Lu 4f": 0.163, "La 5p": 0.009, "La 5d": 0.013, "Y 4d": 0.011}, "conduction": {"O 2s": 0.019, "O 2p": 0.037, "Al 3p": 0.013, "Lu 5d": 0.194, "La 5d": 0.171, "La 4f": 0.432, "Y 4d": 0.131}}, "gap_eV": {"r²SCAN": 4.91, "HSE06": 6.374, "dielectric-dependent hybrid": 7.001, "that hybrid with spin–orbit coupling": 6.992}, "structure_before_relaxing_A": {"symbols": ["O", "O", "O", "O", "O", "O", "O", "O", "O", "O", "O", "O", "Al", "Lu", "Lu", "Al", "La", "Y", "La", "Y"], "cell": [[5.568, 0.0, 0.0], [0.0, 5.568, 0.0], [0.0, 0.0, 7.874]], "positions": [[1.2528, 1.5312, -0.196859], [4.0368, 1.2528, 0.196859], [1.5312, 4.3152, -0.196859], [4.3152, 4.0368, 0.196859], [0.278388, 0.0, 1.9685], [2.505612, 2.784, 1.9685], [1.2528, 1.5312, 4.133859], [4.0368, 1.2528, 3.740141], [1.5312, 4.3152, 4.133859], [4.3152, 4.0368, 3.740141], [-0.278388, 0.0, 5.9055], [3.062388, 2.784, 5.9055], [0.0, 0.0, 0.0], [2.784, 2.784, 0.0], [0.0, 0.0, 3.937], [2.784, 2.784, 3.937], [2.784, 0.0, 1.9685], [0.0, 2.784, 1.9685], [2.784, 0.0, 5.9055], [0.0, 2.784, 5.9055]]}, "structure_after_relaxing_A": {"symbols": ["O", "O", "O", "O", "O", "O", "O", "O", "O", "O", "O", "O", "Al", "Lu", "Lu", "Al", "La", "Y", "La", "Y"], "cell": [[5.568, 0.0, 0.0], [0.0, 5.568, 0.0], [0.146726, -0.062594, 7.936672]], "positions": [[1.138552, 1.557026, 7.485603], [4.038569, 1.061994, 0.378301], [1.676157, 4.443412, 7.558371], [4.576174, 3.948381, 0.451068], [0.524909, 0.246109, 1.850925], [2.163176, 2.868749, 2.112283], [1.329201, 1.689419, 4.475992], [3.914891, 1.223559, 3.543929], [1.799834, 4.281847, 4.392743], [4.385525, 3.815988, 3.460679], [5.189816, -0.308703, 6.085746], [3.55155, 2.636657, 5.824389], [-0.0, 0.0, 0.0], [2.784, 2.784, 0.0], [0.073363, -0.031297, 3.968336], [2.857363, 2.752703, 3.968336], [2.872526, -0.242721, 1.995795], [-0.060828, 2.492587, 1.934926], [2.8422, 0.180128, 5.940876], [0.207554, 3.012819, 6.001746]]}}], "superlattice": {"thicknesses_A": {"La₀.₅Y₀.₅Al₀.₅Lu₀.₅O₃": 21.8, "LaScO₃": 27.0}, "atoms_held": [1, 3, 6, 8, 11, 14, 17, 20, 23, 26, 29, 31, 34, 36, 39, 42, 45, 48, 51, 53, 56, 59, 63, 66, 70, 73, 76, 79, 82, 85, 89, 92, 95, 98, 102, 105, 108, 111, 115, 118], "structure_before_relaxing_A": {"symbols": ["O", "O", "O", "O", "O", "O", "O", "O", "O", "O", "O", "O", "O", "O", "O", "O", "O", "O", "O", "O", "O", "O", "O", "O", "O", "O", "O", "O", "O", "O", "O", "O", "O", "Al", "Al", "Al", "Lu", "Lu", "Lu", "Lu", "Lu", "Al", "Al", "Al", "La", "La", "La", "Y", "Y", "Y", "La", "La", "Y", "Y", "Y", "O", "O", "O", "O", "O", "O", "O", "O", "O", "O", "O", "O", "O", "O", "O", "O", "O", "O", "O", "O", "O", "O", "O", "O", "O", "O", "O", "O", "O", "O", "O", "O", "O", "O", "O", "O", "O", "O", "O", "Sc", "Sc", "Sc", "Sc", "Sc", "Sc", "Sc", "Sc", "Sc", "Sc", "Sc", "Sc", "Sc", "La", "La", "La", "La", "La", "La", "La", "La", "La", "La", "La", "La", "La"], "cell": [[5.568, 0.0, 0.0], [0.0, 5.568, 0.0], [0.403496, -0.172134, 48.830621]], "positions": [[1.395323, 1.447486, 48.379552], [1.138552, 1.557026, 7.485603], [1.285278, 1.494432, 15.422275], [4.185295, 0.9994, 8.314973], [4.332021, 0.936806, 16.251645], [1.932928, 4.333872, 48.45232], [1.676157, 4.443412, 7.558371], [1.822883, 4.380818, 15.495043], [4.7229, 3.885787, 8.38774], [4.869626, 3.823193, 16.324412], [0.524909, 0.246109, 1.850925], [0.671635, 0.183515, 9.787597], [0.818361, 0.120921, 17.724269], [2.163176, 2.868749, 2.112283], [2.309902, 2.806155, 10.048955], [2.456628, 2.743561, 17.985627], [1.329201, 1.689419, 4.475992], [1.475927, 1.626825, 12.412664], [1.622653, 1.564231, 20.349336], [3.914891, 1.223559, 3.543929], [4.061617, 1.160965, 11.480601], [4.208343, 1.098371, 19.417273], [1.799834, 4.281847, 4.392743], [1.94656, 4.219253, 12.329415], [2.093286, 4.156659, 20.266087], [4.385525, 3.815988, 3.460679], [4.532251, 3.753394, 11.397351], [4.678977, 3.6908, 19.334023], [5.189816, 5.259297, 6.085746], [5.336542, 5.196703, 14.022418], [3.55155, 2.636657, 5.824389], [3.698276, 2.574063, 13.761061], [3.845002, 2.511469, 21.697733], [0.0, -0.0, 0.0], [0.146726, 5.505406, 7.936672], [0.293452, 5.442812, 15.873344], [2.930726, 2.721406, 7.936672], [3.077452, 2.658812, 15.873344], [0.073363, 5.536703, 3.968336], [0.220089, 5.474109, 11.905008], [0.366815, 5.411515, 19.84168], [2.857363, 2.752703, 3.968336], [3.004089, 2.690109, 11.905008], [3.150815, 2.627515, 19.84168], [2.872526, 5.325279, 1.995795], [3.019252, 5.262685, 9.932467], [3.165978, 5.200091, 17.869139], [5.507172, 2.492587, 1.934926], [0.085898, 2.429993, 9.871598], [0.232624, 2.367399, 17.80827], [2.8422, 0.180128, 5.940876], [2.988926, 0.117534, 13.877548], [0.207554, 3.012819, 6.001746], [0.35428, 2.950225, 13.938418], [0.501006, 2.887631, 21.87509], [1.528384, 1.489379, 23.478114], [1.528384, 1.489379, 31.787275], [1.528384, 1.489379, 40.096436], [4.312384, 0.950355, 24.328162], [4.312384, 0.950355, 32.637323], [4.312384, 0.950355, 40.946484], [3.908887, 1.122488, 0.425024], [2.06261, 4.273378, 23.478114], [2.062609, 4.273378, 31.787275], [2.062609, 4.273378, 40.096436], [4.84661, 3.734355, 24.328162], [4.84661, 3.734355, 32.637323], [4.84661, 3.734355, 40.946484], [4.443113, 3.906488, 0.425024], [0.90999, -0.041285, 25.980428], [0.90999, -0.041285, 34.289589], [0.90999, -0.041285, 42.59875], [2.681002, 2.742715, 25.980428], [2.681002, 2.742715, 34.289589], [2.681002, 2.742716, 42.59875], [1.528384, 1.489379, 28.482743], [1.528384, 1.489379, 36.791904], [1.528384, 1.489379, 45.101065], [4.312384, 0.950355, 27.632694], [4.312384, 0.950354, 35.941855], [4.312384, 0.950354, 44.251016], [2.062609, 4.273378, 28.482743], [2.062609, 4.273378, 36.791904], [2.062609, 4.273378, 45.101065], [4.84661, 3.734355, 27.632694], [4.84661, 3.734355, 35.941855], [4.84661, 3.734355, 44.251016], [5.465002, 5.265018, 21.825848], [5.465002, 5.265018, 30.135009], [5.465002, 5.265018, 38.44417], [5.465002, 5.265018, 46.753331], [3.69399, 2.481017, 30.135009], [3.69399, 2.481017, 38.44417], [3.69399, 2.481017, 46.753331], [0.403496, 5.395866, 23.903138], [0.403496, 5.395866, 32.212299], [0.403496, 5.395866, 40.52146], [3.187496, 2.611866, 23.903138], [3.187496, 2.611866, 32.212299], [3.187496, 2.611866, 40.52146], [2.784, 2.784, -0.0], [0.403496, 5.395866, 28.057719], [0.403496, 5.395866, 36.36688], [0.403496, 5.395866, 44.676041], [3.187496, 2.611866, 28.057719], [3.187496, 2.611866, 36.36688], [3.187496, 2.611866, 44.676041], [3.250638, 5.187296, 25.980428], [3.250638, 5.187296, 34.289589], [3.250638, 5.187296, 42.59875], [0.340355, 2.403296, 25.980428], [0.340355, 2.403296, 34.289589], [5.908356, 2.403296, 42.59875], [3.124355, 0.036436, 21.825848], [3.124356, 0.036436, 30.135009], [3.124356, 0.036436, 38.44417], [3.124355, 0.036436, 46.753331], [0.466637, 2.820437, 30.135009], [0.466637, 2.820436, 38.44417], [0.466637, 2.820436, 46.753331]]}, "structure_after_relaxing_A": {"symbols": ["O", "O", "O", "O", "O", "O", "O", "O", "O", "O", "O", "O", "O", "O", "O", "O", "O", "O", "O", "O", "O", "O", "O", "O", "O", "O", "O", "O", "O", "O", "O", "O", "O", "Al", "Al", "Al", "Lu", "Lu", "Lu", "Lu", "Lu", "Al", "Al", "Al", "La", "La", "La", "Y", "Y", "Y", "La", "La", "Y", "Y", "Y", "O", "O", "O", "O", "O", "O", "O", "O", "O", "O", "O", "O", "O", "O", "O", "O", "O", "O", "O", "O", "O", "O", "O", "O", "O", "O", "O", "O", "O", "O", "O", "O", "O", "O", "O", "O", "O", "O", "O", "Sc", "Sc", "Sc", "Sc", "Sc", "Sc", "Sc", "Sc", "Sc", "Sc", "Sc", "Sc", "Sc", "La", "La", "La", "La", "La", "La", "La", "La", "La", "La", "La", "La", "La"], "cell": [[5.568, 0.0, 0.0], [0.0, 5.568, 0.0], [0.403496, -0.172134, 48.830621]], "positions": [[1.559467, 1.364569, 48.437659], [1.138552, 1.557026, 7.485603], [1.282804, 1.495429, 15.423181], [4.185295, 0.9994, 8.314973], [4.330692, 0.935762, 16.258879], [1.952924, 4.265788, 48.465868], [1.676157, 4.443412, 7.558371], [1.82136, 4.378876, 15.493233], [4.7229, 3.885787, 8.38774], [4.866989, 3.824194, 16.328228], [0.497681, 0.22011, 1.826406], [0.671635, 0.183515, 9.787597], [0.822762, 0.118253, 17.719838], [2.180908, 2.858665, 2.03461], [2.309902, 2.806155, 10.048955], [2.454999, 2.745726, 17.994129], [1.324365, 1.698209, 4.445841], [1.475927, 1.626825, 12.412664], [1.635543, 1.553918, 20.365383], [3.904766, 1.223316, 3.505084], [4.061617, 1.160965, 11.480601], [4.216009, 1.100659, 19.435611], [1.805305, 4.287352, 4.345848], [1.94656, 4.219253, 12.329415], [2.102727, 4.14946, 20.293407], [4.380609, 3.816217, 3.407675], [4.532251, 3.753394, 11.397351], [4.686683, 3.675156, 19.341422], [5.190349, 5.256803, 6.069064], [5.336542, 5.196703, 14.022418], [3.551938, 2.636182, 5.807714], [3.698276, 2.574063, 13.761061], [3.856718, 2.490728, 21.787705], [0.030442, 0.001067, -0.027424], [0.146726, 5.505406, 7.936672], [0.293626, 5.44197, 15.872729], [2.930726, 2.721406, 7.936672], [3.075134, 2.65879, 15.877898], [0.0651, 5.538109, 3.939443], [0.220089, 5.474109, 11.905008], [0.375061, 5.403394, 19.831914], [2.858045, 2.756313, 3.924738], [3.004089, 2.690109, 11.905008], [3.161471, 2.626211, 19.868095], [2.869193, 5.343749, 1.917343], [3.019252, 5.262685, 9.932467], [3.172609, 5.198159, 17.884069], [5.496417, 2.507474, 1.878064], [0.085898, 2.429993, 9.871598], [0.232418, 2.365253, 17.804765], [2.834434, 0.180234, 5.915873], [2.988926, 0.117534, 13.877548], [0.207156, 3.009309, 5.990338], [0.35428, 2.950225, 13.938418], [0.525011, 2.883262, 21.859896], [1.48365, 1.531181, 23.380536], [1.528384, 1.489379, 31.787275], [1.527196, 1.489524, 40.106211], [4.27155, 0.930581, 24.301617], [4.312384, 0.950355, 32.637323], [4.310321, 0.954097, 40.980403], [4.100627, 1.170987, 0.322408], [2.024341, 4.243518, 23.451237], [2.062609, 4.273378, 31.787275], [2.060552, 4.276007, 40.108734], [4.828516, 3.744353, 24.369904], [4.84661, 3.734355, 32.637323], [4.843455, 3.737604, 40.980731], [4.493713, 3.989198, 0.376097], [0.91637, -0.023648, 25.969917], [0.90999, -0.041285, 34.289589], [0.898417, -0.034743, 42.644113], [2.68016, 2.734221, 25.964152], [2.681002, 2.742715, 34.289589], [2.676698, 2.744136, 42.631078], [1.534328, 1.48799, 28.486221], [1.528384, 1.489379, 36.791904], [1.501413, 1.504025, 45.145983], [4.317324, 0.949284, 27.633356], [4.312384, 0.950354, 35.941855], [4.288839, 0.935124, 44.330811], [2.067886, 4.273678, 28.471534], [2.062609, 4.273378, 36.791904], [2.06432, 4.288874, 45.137021], [4.851663, 3.735017, 27.630002], [4.84661, 3.734355, 35.941855], [4.843108, 3.73214, 44.320299], [5.439275, 5.105055, 21.904249], [5.468251, 5.264347, 30.132128], [5.465002, 5.265018, 38.44417], [5.512094, 5.278717, 46.887197], [3.695299, 2.480981, 30.132345], [3.69399, 2.481017, 38.44417], [3.644935, 2.514091, 46.790416], [0.396277, 5.40236, 23.901732], [0.403496, 5.395866, 32.212299], [0.401499, 5.398405, 40.545091], [3.207718, 2.624899, 23.851516], [3.187496, 2.611866, 32.212299], [3.184384, 2.614172, 40.540573], [2.772573, 2.768213, 0.011465], [0.408405, 5.398909, 28.054929], [0.403496, 5.395866, 36.36688], [0.400394, 5.39734, 44.747413], [3.189864, 2.608065, 28.048013], [3.187496, 2.611866, 36.36688], [3.166268, 2.612123, 44.719756], [3.258346, 5.176645, 25.987008], [3.250638, 5.187296, 34.289589], [3.246516, 5.192078, 42.640715], [0.347513, 2.411832, 25.97322], [0.340355, 2.403296, 34.289589], [5.898086, 2.407704, 42.647216], [3.130585, 0.079283, 21.870933], [3.125943, 0.035808, 30.13255], [3.124356, 0.036436, 38.44417], [3.129932, 0.012365, 46.801001], [0.467195, 2.820075, 30.132699], [0.466637, 2.820436, 38.44417], [0.438225, 2.803055, 46.844242]]}}, "run_times": ["r²SCAN relaxation of a strained layer in the DFT code, 4 runs (20 atoms): 45 to 206 s each on 16 vCPUs (Intel Xeon).", "r²SCAN bands and permittivity of a strained layer in the DFT code, 2 runs (20 atoms): 73 to 175 s each on 16 vCPUs (AMD EPYC, Intel Xeon).", "r²SCAN, HSE06, dielectric-dependent hybrid and spin–orbit levels of a strained layer in the DFT code, 2 runs (20 atoms): 231 to 246 s each on 16 vCPUs (Intel Xeon).", "r²SCAN relaxation of the superlattice (120 atoms): 309 s on 16 vCPUs (Intel Xeon).", "r²SCAN levels of a strained layer in the DFT code, without and with spin–orbit coupling (20 atoms): 15 s on 32 vCPUs (AMD EPYC).", "dielectric-dependent hybrid levels of a strained layer in the DFT code, without and with spin–orbit coupling (20 atoms): 24 s on 32 vCPUs (AMD EPYC)."]}